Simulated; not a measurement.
{"formula": "Tm", "space_group": "P6_3/mmc", "property": "sound speeds, the Debye temperature, and rough estimates of the thermal conductivity", "method": {"name": "Christoffel's equation for sound, starting from the crystal as relaxed in PBE+D3", "program": "dft", "run_in": "PBE+D3", "by_quantity": ["Debye temperature, longitudinal speed of sound, transverse speed of sound: PBE+D3, from the elastic constants"], "in_general": "The elastic constants, from strained cells in the ground state's own method, give the speeds and the Debye temperature. Cahill's model gives the conductivity of a glass, and Slack's formula a rough one for the crystal, with no scattering calculated and the anharmonicity guessed from Poisson's ratio. In our test on 51 measured crystals, with r²SCAN's elastic constants, Slack's was typically off by a factor of 2.6, either way. The ground state's own program gives the stresses. Our own scripts fit the elastic constants to them, and apply the published formulas.", "caveats": ["Our PAW files hold the 4f electrons of Tm in the core, as those of a trivalent ion, so its 4f moments and levels are left out unless a method treats that shell by name."]}, "structure": {"cell": {"a": 3.513, "c": 5.452}, "sites": [["Tm", "2c", "1/3", "2/3", 0.25]], "relaxed_in": "PBE+D3", "starting_structure": "a measured one from the Crystallography Open Database"}, "values": {"longitudinal_sound_speed_of_a_polycrystal_in_km/s": 3.08, "shear_sound_speed_of_a_polycrystal_in_km/s": 1.85, "Debye_mean_of_the_sound_speeds_in_km/s": 2.04, "highest_sound_speed_in_any_direction_in_km/s": 3.17, "lowest_sound_speed_in_any_direction_in_km/s": 1.82, "acoustic_impedance_of_a_polycrystal_in_MRayl": 29.7, "Debye_temperature_from_the_elastic_constants_in_K": 198, "least_lattice_thermal_conductivity_at_300_K_by_Cahill's_model_in_W/(m_K)": 0.39, "lattice_thermal_conductivity_at_300_K_by_Slack's_formula_in_W/(m_K)": null}, "notes_on_the_results": {"notes": ["Sound, from the elastic constants by the DFT code's PBE+D3: in a polycrystal 3.08 km/s lengthwise and 1.85 in shear, from a bulk modulus of 47.7 GPa, a shear modulus of 32.9 GPa and a density of 9.63 g/cm³. Its acoustic impedance is 29.7 MRayl.", "The three waves' speeds in km/s are 3.09, 1.83 and 1.82 along a; 3.17, 1.82 and 1.82 along c. Over all directions they range from 1.82 to 3.17.", "Debye temperature: 198 K, from a mean speed of 2.04 km/s, which is over the single crystal's directions and weights the slowest waves most.", "Cahill's model gives 0.39 W/(m K) at 300 K for the conductivity that its lattice would have as a glass, which is roughly the least that it could have.", "In PBE+D3 it is a metal, whose electrons carry and scatter heat, so Slack's estimate is left out."]}, "run_times": {"this_calculation": ["PBE+D3 relaxation in a fixed cell for the elastic constants, 2 runs (2 atoms, 7,935 k-points, 1 step): 4 s each on 4 vCPUs (AMD EPYC).", "PBE+D3 relaxation in a fixed cell for the elastic constants, 2 runs (2 atoms, 7,935 k-points, 3 steps): 13 to 22 s each on 16 vCPUs.", "Together these used 9.9 vCPU-minutes."]}}